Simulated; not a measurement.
{"formula": "Li3BN2", "space_group": "P2_1/c", "property": "point defect", "of": {"defect": "Ce on Li's site", "site": ["Li", "4e", 0.2503, 0.5167, 0.5012]}, "method": {"name": "r²SCAN supercell at one k-point, searched from several starting structures in PBEsol, corrected for its size, and set against HSE06's band edges", "program": "VASP 6.6.1, with our DFT code for the band edges and the permittivity, and pydefect 0.10.1 for the correction", "known_error": "Levels of a 4f shell weren't checked against measurement, but in r²SCAN Eu's lay 1.1 and 2.9 eV nearer the valence band, in two crystals, than an empirical model of spectra puts them; formation energies were 0.5 eV off for Schottky and Frenkel pairs, nearly all in halides, and a like calculation of neutral oxygen vacancies was 0.8 eV off."}, "notes": ["Where Ce has a partly filled d or f shell, its levels are less sure, since r²SCAN misplaces such a shell. Spin–orbit coupling is left out, though it is strong in the f shell of Ce.", "The remaining notes are on the crystal's structure and ground state.", "The gap in r²SCAN is typically 20 to 30% too narrow, by our tests."], "caution": "Some of these results are doubtful; see the notes after them.", "structure": {"cell": {"a": 5.105, "b": 7.039, "c": 6.722, "beta": 112.85}, "sites": [["Li", "4e", 0.2428, 0.2078, 0.3136], ["Li", "4e", 0.2487, 0.5126, 0.1247], ["Li", "4e", 0.2503, 0.5167, 0.5012], ["B", "4e", 0.2851, 0.6803, 0.8239], ["N", "4e", 0.0652, 0.5618, 0.7813], ["N", "4e", 0.4938, 0.2032, 0.1338]], "relaxed_in": "r²SCAN", "starting_structure": "a calculated one from the Materials Project"}, "values": {"host_band_gap_eV": 4.7, "stable_charges": [3, 2, 1, 0, -2], "further_charges_may_be_stable": true, "transition_levels": [{"charges": "+3/+2", "above_valence_band_eV": 0.63, "below_conduction_band_eV": 4.07}, {"charges": "+2/+1", "above_valence_band_eV": 3.17, "below_conduction_band_eV": 1.53}, {"charges": "+1/0", "above_valence_band_eV": 3.48, "below_conduction_band_eV": 1.23}, {"charges": "0/-2", "above_valence_band_eV": 4.08, "below_conduction_band_eV": 0.62}], "formation_energy_with_fermi_level_at_valence_band_top_eV": {"+3": -3.12, "+2": -2.49, "+1": 0.68, "0": 4.15, "-1": 8.27, "-2": 12.31, "-3": 17.62}, "formation_energy_with_fermi_level_in_mid_gap_eV": 2.21, "growth_for_these_energies": {"favours_the_defect": "most", "chemical_potentials_from_elements_at_0_K_eV": {"Ce": -0.84, "Li": 0.0}, "in_equilibrium_with": ["elemental Li", "solid CeN from the Materials Project", "solid CeBN (structure by analogy)"]}, "unpaired_electrons": {"+3": 0, "+2": 1, "+1": 2, "0": 1, "-2": 1}, "capture_of_a_carrier": {"charge_before": 1, "captures": "hole", "zero_phonon_line_eV": 3.17, "relaxation_energy_eV": 0.82, "mean_phonon_energy_meV": 62, "huang_rhys_factor": 13.3, "classical_barrier_to_nonradiative_capture_eV": 1.67, "emission_peak_if_radiative_eV": 2.35, "emission_width_at_300_K_eV": 0.58}}, "ground_state": {"method": "r²SCAN", "program": "our DFT code", "energy_above_hull_meV_per_atom": 0, "magnetic_order": "none"}, "notes_on_the_results": {"notes": ["Charges from +3 to −3 were calculated, in a supercell of 96 atoms whose images lie 9.7 Å apart. There, at one mean-value k-point, away from Γ, VASP relaxed 34 defect structures with PBEsol, and then, with r²SCAN, the best at each charge that the defect held. A relaxation stops, often at its first step in the second functional, once it is predicted to gain under 4 meV more in the first or 8 meV in the second, and that gain is counted. One that runs out of steps may have up to 50 meV left. The size correction (after Kumagai and Oba) uses a static permittivity of 7.7 to 11.2 by axis. Of three sites it is on the one that is lowest at a charge of +3, by 0.16 and 0.51 eV in PBEsol. Its other charges were started only there, and on another site its levels may differ.", "Aligned by the mean electrostatic potential, HSE06's valence-band top lies 0.57 eV below r²SCAN's, and its conduction-band bottom 0.12 eV above r²SCAN's, whose gap is 4.01 eV with the supercell's settings. Unless it is said below, a deep level stays put while those edges move, so its depth changes by that edge's shift.", "The level (0/−2) takes more than one electron at once, but there the charge −1 lies 0.04 eV higher, so near that a negative U isn't shown.", "At a charge of +3, it has 5 N at 2.27 to 2.74 Å and 2 B at 2.51 Å, where Li had 4 N at 1.97 to 2.43 Å and 2 B at 2.40 to 2.48 Å, and lies 0.6 Å off the site, and one Li atom has moved 0.8 Å away from the defect's site. At a charge of +2, with one unpaired electron and 96% of the atoms' spin on one Ce, it has 6 N at 2.36 to 2.83 Å, 2 B at 2.53 to 2.57 Å and 1 Li at 2.79 Å, where Li had 5 N at 1.97 to 3.02 Å, 2 B at 2.40 to 2.48 Å and 1 Li at 2.91 Å, and lies 0.7 Å off the site, and one Li atom has moved 0.9 Å away from the defect's site. At a charge of +1, with two unpaired electrons and 81% of the atoms' spin on one Ce, it has 6 N at 2.38 to 2.80 Å, 2 B at 2.52 Å and 2 Li at 2.74 to 2.81 Å, where Li had 4 N at 1.97 to 2.43 Å, 2 B at 2.40 to 2.48 Å and 2 Li at 2.56 to 2.91 Å, and lies 0.5 Å off the site. At a charge of 0, with one unpaired electron and 86% of the atoms' spin on one Ce, it has 5 N at 2.19 to 2.65 Å and 2 B at 2.52 to 2.55 Å, where Li had 4 N at 1.97 to 2.43 Å and 2 B at 2.40 to 2.48 Å, and lies 0.6 Å off the site. At a charge of −2, with one unpaired electron and 91% of the atoms' spin on one Ce, it has 5 N at 2.29 to 2.65 Å, 3 B at 2.60 to 2.71 Å and 2 Li at 2.63 to 2.69 Å, where Li had 4 N at 1.97 to 2.43 Å, 2 B at 2.40 to 2.48 Å and 1 Li at 2.56 Å, and lies 0.7 Å off the site, and one Li atom has moved 1.0 Å off its site.", "At a charge of +1 the defect can capture a hole from the valence-band top, which frees 3.17 eV. The atoms then move, by 3.3 amu^½ Å in mass-weighted distance, and give 0.82 eV to phonons, so the emission peaks at 2.35 eV. Of that relaxation, 0.36 eV is the correction for the cell's size, mostly for the ions' polarisation beyond it. The motion and its forces are only those within the cell. By the forces that set off that motion, the phonons' mean energy is 62 meV, and so the Huang–Rhys factor is 13. That makes the band 0.53 eV wide at half its height in the cold, and 0.58 eV at 300 K. The two states' parabolas cross 1.7 eV up, which is the classical barrier to capture without light. Any error in HSE06's gap passes into these energies. Stiff modes rule the phonons' mean energy, so the Huang–Rhys factor is a lower bound. This isn't the light of a transition within Ce's own d or f shells, which wasn't calculated. The hole is taken from its band's edge, though by this method it first traps itself in this crystal, by perhaps 0.26 eV, which would lower the zero-phonon line by as much. In our tests in GaN, this method's emission peaks were 0.15 to 0.9 eV too low.", "N₂ is taken as no richer than at 1000 K and 1 bar, and all else is at 0 K. With the Fermi level less than 1.25 eV above the valence-band top its energy is below zero, so it would form until it had pushed the Fermi level back.", "The size correction reaches 2.7 eV, so the energy at a charge of +3 is less sure. Each charge's spin was chosen at a k-point that splits degenerate levels, and in PBEsol unless another came close there, so a higher one may be the true one. Only the nearest neighbours are listed, so longer bonds may be left out. HSE06 often makes so wide a gap too narrow, by a few tenths of an eV or, in the widest, by over 2 eV, so levels may lie further from one edge or both than is given, and one just inside the true gap may be missed. The edges' error also passes into the formation energies of charged states, and of those with a shallow or localised carrier."]}, "run_times": {"this_property": ["Our DFT code, r²SCAN single point (24 atoms, 48 k-points): 10 s on 4 vCPUs (Intel Xeon).", "Our DFT code, HSE06 single point with band energies (24 atoms, 24 k-points, bands at 3 k-points): 40 s on 16 vCPUs (AMD EPYC).", "Our DFT code, r²SCAN single point with band energies (24 atoms, 90 k-points, bands at 4 k-points): 18 s on 4 vCPUs (AMD EPYC).", "Our DFT code, r²SCAN DFPT Γ-point phonons, permittivity and Born charges with their ground state (24 atoms, 48 k-points, further k-points of its own for the field's response): 36 s on 16 vCPUs (AMD EPYC).", "pydefect, finite-size charge corrections, 40 runs: 2 to 3 s each on 4 vCPUs, summing to 91 s.", "Its runs, timed or not, include those on the perfect crystal, and any on an element, but not those behind its hull of competing phases."]}}